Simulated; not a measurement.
{"formula": "AcCoRhO6", "space_group": "P312", "property": "band gap", "method": {"name": "HSE06, without phonons or spin–orbit coupling", "program": "dft", "known_error": "In our one test on a magnet of a 4d or 5d metal HSE06's gap was about 2 eV wider than the measured one, and in 44 magnetic insulators of 3d metals it missed by 0.7 eV on average."}, "notes": ["Whether the gap is direct is judged in the zone of the magnetic cell, which is twice as large as the crystal's primitive cell and folds its bands.", "If this gap lies between the filled and the empty d levels of Co, HSE06 may overstate it, since in pyrite it sets such levels over 1 eV farther apart than GW does (Zhang and Jiang, 2021, Front. Chem. 9, 747972).", "HSE06 with spin–orbit coupling isn't set up here for magnets.", "Spin–orbit coupling, which is left out, may change this gap.", "An atomic sphere holds only a third to three quarters of a 4d or 5d ion's spin.", "The remaining notes are on the crystal's structure and ground state.", "The magnetic orders were compared without spin–orbit coupling, which is strong on Rh, and can change which is lowest.", "r²SCAN+U can choose the wrong magnetic order, or give one to a crystal that really has none."], "caution": "Some of these results are doubtful; see the notes after them.", "structure": {"cell": {"a": 5.053, "c": 5.357}, "sites": [["Co", "1a", 0, 0, 0], ["Rh", "1c", "1/3", "2/3", 0], ["Ac", "1f", "2/3", "1/3", 0.5], ["O", "6l", 0.0412, 0.3262, 0.8021]], "relaxed_in": "r²SCAN+U (U = 2.3 eV on Co)", "starting_structure": "a calculated one from the Alexandria database"}, "values": {"band_gap_eV": 0.75, "gap_type": "indirect", "least_direct_gap_eV": 1.06, "band_gap_with_spin_orbit_eV": null, "sizes_of_the_largest_moments_within_atomic_spheres_μB": {"Rh": 1.14, "O": 0.21, "Co": 0.13}}, "ground_state": {"method": "r²SCAN+U", "program": "dft", "energy_above_hull_meV_per_atom": 73, "band_gap_eV": 0.11, "band_gap_with_spin_orbit_eV": 0.06, "magnetic_order": "antiferromagnetic"}, "notes_on_the_results": {"notes": ["HSE06 can hold up moments and open a false gap in a compound of a 4d or 5d metal that is really a metal, as many ruthenates and molybdates are."]}, "run_times": {"this_property": ["HSE06 single point with band energies, 3 runs (18 atoms, 32 k-points, spin-polarised): from 81 s (bands at 1 k-point) to 1.9 min (bands at 3 k-points) on 32 vCPUs (Intel Xeon), summing to 4.7 min.", "PBEsol+U single point, 7 runs (18 atoms, 12 k-points, spin-polarised): 13 to 30 s each on 4 vCPUs (Intel Xeon), summing to 2.5 min.", "PBEsol+U search for the lowest filling of the orbitals (18 atoms, 12 k-points, spin-polarised, light settings): 37 s on 4 vCPUs (Intel Xeon).", "Together these used 2.7 vCPU-hours."]}}